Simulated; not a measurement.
{"reaction": "BH2(iPr) → BH + C3H8", "what": "Reductive elimination of H–iPr from isopropylborane, in the gas", "ligands": {"iPr": "isopropyl"}, "about": "Each species is calculated as one uncharged molecule in vacuum, in its lowest form found, whatever its form in a real solid, liquid or vapour. Molecules are chosen to fill series, and some have never been made.", "series": ["Reductive elimination of H–iPr from MH2(iPr), in the gas", "Reductive elimination of H–X from BH2X, in the gas"], "method": {"program": "The DFT code, in Gaussian basis sets, with all electrons and scalar relativity (X2C).", "structures": "Shapes, conformers and spins were searched with the learned potential OrbMol-v2. The lowest few of each spin were then relaxed in PBE0-D3(BJ), which also gave the harmonic vibrations. That used x2c-TZVPPall on C and H, and the energies' basis on other atoms.", "energies": "Single points on those structures, each with a search for lower electronic states, in x2c-TZVPPall (quadruple zeta from K on) with added diffuse functions, and with no counterpoise correction. Open shells are unrestricted, and so is a singlet where that lowers it. Each species has the spin that is lowest in ωB97M-V, which is the main method. ωB97M(2) is a double hybrid.", "CCSD(T)": "On restricted Hartree–Fock orbitals, in x2c-TZVPPall, plus MP2's change on going to x2c-QZVPPall with added diffuse functions. Hf to Hg instead have cc-pwCVTZ-PP and cc-pwCVQZ-PP, with core potentials. The valence is correlated, with any shells just under it, and the rest is frozen. It isn't extrapolated to a complete basis.", "thermal_terms": "An ideal gas at 1 bar, of rigid rotors with PBE0-D3(BJ)'s unscaled harmonic vibrations. The entropy of modes under about 100 cm⁻¹ is damped by Grimme's formula. Only one conformer counts, so entropies and free energies of floppy molecules are rough. All the methods share these terms, and the spin–orbit shift.", "charges_and_bond_orders": "Intrinsic charges and spin populations come from the DFT code's own form of intrinsic atomic orbitals, and bond orders are Wiberg–Mayer indices in similar orbitals.", "spin_orbit_coupling": "Only degenerate radicals' first-order lowering is counted, from their PBE0 orbitals, or for a free atom from the DFT code's built-in PBE atom."}, "check_against_measurements": "This reaction counts as unchecked, as the check had too few cases like it. On 16 measured enthalpies of reductive elimination (of H2, CH4, SiH4 or a halogen, mostly from groups 13 and 14), ωB97M-V is off by a mean of 11 kJ/mol (3.7%), and passes the marks that were set beforehand.", "check_of_the_search": "Of 139 random reactions that were searched again, with 2.5 times the effort and other random starts, 0 of 263 species and 2 of 32 saddles came out over 4 kJ/mol lower. The largest fall in a barrier was 41 kJ/mol (13%). The reaction enthalpies moved by a mean of 0.1 kJ/mol (0.04%). That leaves out 1 whose repeat hadn't ended.", "doubts": ["Some of these results are doubtful; see the notes after them."], "products_less_reactants": {"enthalpy_at_298_K_kJ_per_mol": {"ωB97M-V": 350.4, "PBE0-D3(BJ)": 370.5, "r²SCAN-D4": 369.5, "ωB97M(2)": 352.9, "CCSD(T)": 329.3}, "agreement": "The 5 values agree on its sign. They span 41 kJ/mol, or 12% of ωB97M-V's.", "its_parts_kJ_per_mol": {"ωB97M-V electronic energy": 356.6, "spin–orbit shift": 0.0, "PBE0-D3(BJ) zero-point energy": -10.8, "heating to 298 K": 4.6}, "PBE0-D3(BJ)_entropy_at_298_K_J_per_mol_K": 132, "ωB97M-V_Gibbs_energy_at_1_bar_kJ_per_mol": {"298 K": 311, "500 K": 284, "700 K": 258}, "D3(BJ)_dispersion's_part_of_PBE0's_value_kJ_per_mol": 5.2}, "barrier": {"path": "One step, in the reactant's spin, in which a hydrogen moves from the centre to the ligand, which leaves. No other mechanism was searched, and one may be faster.", "no_result": "In 48 tries the learned potential OrbMol-v2 found no saddle point that joins these reactants and products. That doesn't show that there is none."}, "species": [{"species": "BH2(iPr)", "name": "isopropylborane", "formula": "C3H9B", "spin": "singlet", "starts_relaxed": {"by the learned potential": 24, "by DFT, until clearly higher": 2}, "in_PBE0-D3(BJ)": {"bonds_to_the_centre": [{"ligand": "H", "count": 2, "distances_Å": {"B–H": 1.199}, "bond_order": 0.98, "relaxed_force_constant_N_per_m": 366, "ligand's_intrinsic_charge_e": 0.02}, {"ligand": "iPr", "count": 1, "distances_Å": {"B–C": 1.546}, "bond_order": 1.06, "relaxed_force_constant_N_per_m": 355, "ligand's_intrinsic_charge_e": -0.08}], "angles_degrees": {"C–B–H": [120, 121], "H–B–H": [119]}, "centre's_charge_e": {"intrinsic": 0.05, "Bader": 1.92}, "dipole_moment_D": 0.67, "highest_filled_level_eV": -8.34, "orbital_gap_eV": 7.1, "zero_point_energy_kJ_per_mol": 296.4, "entropy_at_298_K_J_per_mol_K": 308, "strongest_harmonic_infrared_bands_[cm⁻¹,km/mol]": [[2560, 118], [2638, 144], [3039, 64], [3103, 53], [3124, 53]], "atoms_Å": "B 0.000 0.000 0.000; H -0.510 -1.024 0.358; H 0.363 0.784 0.831; C 1.073 1.428 -1.910; C 0.061 0.364 -1.501; C 0.006 -0.794 -2.492; H 0.880 1.800 -2.920; H 2.085 1.014 -1.907; H 1.064 2.277 -1.226; H -0.946 0.849 -1.507; H 0.965 -1.319 -2.518; H -0.198 -0.445 -3.508; H -0.760 -1.521 -2.220"}}, {"species": "BH", "name": "boron monohydride", "formula": "HB", "spin": "singlet", "spins_tried": ["singlet", "triplet"], "starts_relaxed": {"by the learned potential": 18, "by DFT, until clearly higher": 2}, "in_PBE0-D3(BJ)": {"bonds_to_the_centre": [{"ligand": "H", "count": 1, "distances_Å": {"B–H": 1.234}, "bond_order": 1.0, "relaxed_force_constant_N_per_m": 301, "ligand's_intrinsic_charge_e": 0.01}], "centre's_charge_e": {"intrinsic": -0.01, "Bader": 0.68}, "dipole_moment_D": 1.41, "highest_filled_level_eV": -6.81, "orbital_gap_eV": 4.51, "zero_point_energy_kJ_per_mol": 14.1, "entropy_at_298_K_J_per_mol_K": 172, "strongest_harmonic_infrared_bands_[cm⁻¹,km/mol]": [[2352, 261]], "atoms_Å": "B 0.000 0.000 0.000; H -0.679 0.553 0.870"}}, {"species": "C3H8", "name": "propane", "formula": "C3H8", "smiles": "CCC", "spin": "singlet"}], "notes_on_the_results": {"doubts": ["The DFT code warned of BH in r²SCAN-D4 (unstable start), so that method's value is less sure."]}, "run_times": ["search over shapes, conformers and spins, with the learned potential OrbMol-v2, 3 runs (2 to 13 atoms): 12 to 38 s each on 4 vCPUs (AMD EPYC).", "PBE0-D3(BJ) relaxations and vibrations, in the DFT code, 3 runs (2 to 13 atoms): 12 to 60 s each on 4 vCPUs (AMD EPYC, Intel Xeon).", "single points in four functionals, with PBE0's charges and bond orders, in the DFT code, 3 runs (2 to 13 atoms): 21 to 53 s each on 4 vCPUs (AMD EPYC).", "CCSD(T) in a triple-zeta basis, and MP2 in a quadruple-zeta one, in the DFT code, 2 runs (11 to 13 atoms): 12 to 30 s each on 8 vCPUs (AMD EPYC).", "CCSD(T) in a triple-zeta basis, and MP2 in a quadruple-zeta one, in the DFT code (2 atoms): 8 s on 4 vCPUs (AMD EPYC).", "search for the saddle point, with the learned potential OrbMol-v2 (13 atoms): 219 s on 4 vCPUs (AMD EPYC)."]}